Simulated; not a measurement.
{"formula": "Bi4SeS5", "space_group": "C2/m", "property": "Seebeck coefficient against doping and temperature", "of": {"carriers": "electrons"}, "method": {"name": "Boltzmann equation at a constant relaxation time, on HSE06's bands with spin–orbit coupling, as our own script fitted them to its levels and r²SCAN's", "program": "The DFT code and BoltzTraP2 26.3.1", "known_error": "In our tests on 16 doped crystals with gaps under 1 eV in r²SCAN, it missed 66 measured coefficients by 20 μV/K in the median, and nine in ten by under 70. Our checks add no k-points between the lines that a note describes, so a value can occasionally be off by several times what they show, above all where many bands cross near an edge, as in a supercell."}, "notes": ["The undoped values hang on the gap, and the coefficient above all on the assumption that electrons and holes have the same relaxation time. At 300 K they hold only for a perfect crystal, since a real one's defects can outnumber so few carriers.", "Each mass is that of one parabolic band with as many electrons and the same conductivity or Seebeck coefficient. Those are of the electrons alone, and count the undoped crystal's own among them.", "While one sign of carrier conducts, the coefficient depends on how the relaxation time changes with energy, and not on its length. The second set of values has scattering in proportion to the density of states, which in doped crystals missed measurements by more, nearly always falling short, and sometimes had the wrong sign.", "The highest power factor is sought among the dopings of 10¹⁷ to 10²¹ per cm³ that give the coefficient the carriers' own sign, and leave the Fermi level within 0.5 eV of the gap.", "Doping only moves the Fermi level in the static crystal's bands, which is crude at 10²¹ per cm³. Phonon drag and polarons are left out, and whether the crystal can be so doped or so heated isn't calculated.", "The remaining notes are on the crystal's structure and ground state.", "The ground state's two gaps alone don't show whether spin–orbit coupling has inverted the bands.", "Without spin–orbit coupling, the gap in r²SCAN+rVV10 of a compound of Pb, Bi or Po can be far wider than the real one, as it is in PbTe and Bi₂Te₃.", "With spin–orbit coupling a gap in r²SCAN+rVV10 is usually too narrow, unless the bands are inverted, so it needn't be nearer the real one than the gap without."], "caution": "Some of these results are doubtful; see the notes after them.", "structure": {"cell": {"a": 17.618, "b": 4.066, "c": 8.15, "beta": 105.84}, "sites": [["Bi", "4i", 0.1827, 0, 0.1146], ["Bi", "4i", 0.4844, 0, 0.7229], ["Se", "2a", 0, 0, 0], ["S", "2c", 0, 0, 0.5], ["S", "4i", 0.3377, 0, 0.1353], ["S", "4i", 0.3327, 0, 0.6524]], "relaxed_in": "r²SCAN+rVV10", "starting_structure": "a calculated one from the Alexandria database"}, "values": {"net_doping_per_cm3": [1e+18, 1e+19, 1e+20, 1e+21], "seebeck_coefficient_microvolt_per_K": {"300 K": [-398, -205, -72, null], "600 K": [-358, -291, -125, null], "900 K": [-230, -254, -166, null]}, "seebeck_coefficient_with_scattering_by_density_of_states_microvolt_per_K": {"300 K": [-366, -172, -29, null], "600 K": [-379, -240, -74, null], "900 K": [-272, -244, -111, null]}, "seebeck_coefficient_by_axis_microvolt_per_K": {"best conducting": {"300 K": [-396, -202, -61, null], "600 K": [-364, -281, -114, null], "900 K": [-239, -252, -155, null]}, "second": {"300 K": [-404, -213, -89, null], "600 K": [-392, -311, -143, null], "900 K": [-277, -287, -181, null]}, "third": {"300 K": [null, null, null, null], "600 K": [341, null, null, null], "900 K": [386, 262, null, null]}}, "conductivity_over_relaxation_time_1e18_per_ohm_m_s": {"300 K": [0.17, 1.7, 14, null], "600 K": [0.29, 1.5, 13, null], "900 K": [1.7, 2.3, 12, null]}, "conductivity_over_relaxation_time_by_axis_1e18_per_ohm_m_s": {"best conducting": {"300 K": [0.36, 3.5, 25, null], "600 K": [0.56, 2.9, 23, null], "900 K": [3.0, 4.2, 21, null]}, "second": {"300 K": [0.16, 1.5, 15, null], "600 K": [0.29, 1.5, 15, null], "900 K": [1.8, 2.5, 14, null]}, "third": {"300 K": [null, null, null, null], "600 K": [0.02, null, null, null], "900 K": [0.18, 0.15, null, null]}}, "undoped_seebeck_coefficient_microvolt_per_K": {"300 K": -546, "600 K": -306, "900 K": -225}, "undoped_seebeck_coefficient_with_scattering_by_density_of_states_microvolt_per_K": {"300 K": -774, "600 K": -405, "900 K": -275}, "undoped_seebeck_coefficient_by_axis_microvolt_per_K": {"best conducting": {"300 K": -594, "600 K": -328, "900 K": -235}, "second": {"300 K": -586, "600 K": -355, "900 K": -274}, "third": {"300 K": 614, "600 K": 493, "900 K": 396}}, "undoped_conductivity_over_relaxation_time_1e18_per_ohm_m_s": {"300 K": 0.00096, "600 K": 0.21, "900 K": 1.6}, "undoped_conductivity_over_relaxation_time_by_axis_1e18_per_ohm_m_s": {"best conducting": {"300 K": 0.0019, "600 K": 0.4, "900 K": 2.9}, "second": {"300 K": 0.00084, "600 K": 0.21, "900 K": 1.7}, "third": {"300 K": 0.00011, "600 K": 0.024, "900 K": 0.18}}, "undoped_carriers_of_each_sign_per_cm3": {"300 K": 4600000000000000.0, "600 K": 1.2e+18, "900 K": 1.1e+19}, "fermi_level_above_the_conduction_band_bottom_eV": {"300 K": [-0.06, 0.01, 0.14, null], "600 K": [-0.14, -0.05, 0.12, null], "900 K": [-0.12, -0.09, 0.09, null]}, "conductivity_mass_in_electron_masses": {"300 K": [0.16, 0.17, 0.21, null], "600 K": [0.19, 0.19, 0.22, null], "900 K": [0.22, 0.22, 0.24, null]}, "seebeck_mass_in_electron_masses": {"300 K": [0.48, 0.46, 0.53, null], "600 K": [0.48, 0.49, 0.51, null], "900 K": [0.5, 0.5, 0.51, null]}, "highest_power_factor_over_relaxation_time_1e10_W_per_m_K2_s": {"300 K": 7.5, "600 K": 20, "900 K": 32}, "doping_at_that_power_factor_per_cm3": {"300 K": 2e+19, "600 K": 8e+19, "900 K": 1e+20}, "seebeck_coefficient_at_that_power_factor_microvolt_per_K": {"300 K": -155, "600 K": -142, "900 K": -150}, "gap_of_these_bands_eV": 0.44}, "ground_state": {"method": "r²SCAN+rVV10", "program": "dft", "energy_above_hull_meV_per_atom": 102, "magnetic_order": "none"}, "notes_on_the_results": {"notes": ["The bands are r²SCAN's, corrected by a fit to HSE06's own levels at 52 k-points. Near the edges the fit misses a point that is left out of it by about 8 meV, on average.", "The bands have a gap of 0.44 eV, against a gap of 0.24 eV in r²SCAN with spin–orbit coupling. HSE06 was made self-consistent on a thin k-mesh, which can widen a narrow gap by about 0.05 eV.", "Within 0.3 eV of their bottom, the conduction bands have minima at Γ (one valley), at the zone-boundary point k = (1, 0, 0) (one valley) and at the zone-boundary point k = (0.5, 0.5, 0) (2 valleys, 0.10 eV higher). Here k is in the reciprocal axes of the conventional cell. Valleys with a barrier of under 15 meV between them count as one. Where two bands cross, the interpolation can make the crossing look like a valley.", "The sums count the calculated bands' states within 1.2 eV of the band edges, with BoltzTraP2's limit on the Fermi function's argument (fd._FD_XMAX) set to 60. For the second set, our script finds the mean squared velocity at each energy in bins of 0.005 meV, on up to eight randomly shifted k-meshes.", "BoltzTraP2 interpolated the bands from 1,415 k-points that symmetry leaves distinct, and misses further points near the edges by about 1 meV. The crystal's lattice planes lie up to 8.5 Å apart, so each k-point near a band edge was put on a line of 16 across the zone, at right angles to those planes. As a check, the sums were repeated with lines of half as many, and with a Fourier series that is smoother from one line to the next, each time with other random shifts. That changes the given tables of Seebeck coefficients and conductivities by 2% or less, with a coefficient's size taken as at least 86 μV/K and at most 500. The values along an axis are null wherever it conducts under 2% as well as the best, since the fit's errors of a few meV can exceed the bands' own dispersion along it.", "The undoped crystal's own electrons and holes change the coefficient by 10 μV/K or more up to 10¹⁸ per cm³ at 600 K and up to 10¹⁹ at 900 K, and the second set's often at heavier doping and lower temperature too. Those values hang on the gap, and on giving electrons and holes the same relaxation time.", "A Seebeck coefficient is also null where the Fermi level would lie over 0.5 eV beyond the gap, which wasn't calculated.", "The values without an axis are for grains of all orientations side by side. In so low a symmetry the axes are the conductivity's principal ones, which are found anew at each doping and temperature. It can conduct under 5% as well along the third as it does at best, so the coefficient there is of little use, and a few carriers of the other sign can set it."]}, "run_times": {"this_property": ["r²SCAN single point, 2 runs (10 atoms): 6 s (36 k-points) and 20 s (160 k-points) on 4 vCPUs (Intel Xeon).", "r²SCAN single point with band energies, 3 runs (10 atoms, 96 k-points): from 10 s (bands at 15 k-points) to 59 s (bands at 157 k-points) on 4 vCPUs (Intel Xeon), summing to 97 s.", "r²SCAN+SOC single point with band energies, 10 runs (10 atoms, 80 k-points): from 15 s (bands at 6 k-points) to 56 s (bands at 133 k-points) on 16 vCPUs, summing to 5.8 min.", "Gaussian-process model of a hybrid's correction to the bands, 4 runs: 2 to 4 s each on 4 vCPUs (AMD EPYC), summing to 13 s.", "HSE06+SOC single point with band energies, 3 runs (10 atoms, 15 k-points, light settings): from 87 s (bands at 18 k-points) to 92 s (bands at 14 k-points) on 16 vCPUs (AMD EPYC), summing to 4.5 min.", "r²SCAN+SOC single point with band energies, 5 runs (10 atoms, 80 k-points): from 43 s to 2.5 min (both of those: bands at 127 k-points) on 16 vCPUs (Intel Xeon), summing to 8.2 min.", "BoltzTraP2, band interpolation and Boltzmann transport, 3 runs (10 atoms, 8 bands): from 32 s to 51 s (both of those: 1,415 irreducible k-points) on 4 vCPUs (AMD EPYC), summing to 2.1 min.", "BoltzTraP2, band interpolation and search for valleys (10 atoms, 8 bands, 787 irreducible k-points): 23 s on 4 vCPUs (AMD EPYC).", "Together these used 5.3 vCPU-hours."]}}